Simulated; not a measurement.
{"fragment": "SiCl3", "formula": "SiCl3", "covered_by": "F*, 21 in the cell, or 16.9 a nm²", "face": "tetragonal MoSi₂(112)", "about": "Part of a network of reactions for the thermal atomic layer deposition of MoSi2 on itself. The slab was cut from the crystal at rev-vdW-DF2's lattice (a = 3.215, c = 7.867 Å), and is 8.3 Å thick, with its lowest 57% of atoms held and Si outermost. In rev-vdW-DF2 it had the lowest surface energy of 19 endings of 9 low-index faces that aren't polar, each in its smallest cell, at chemical potentials midway between those of the film's equilibria with its two neighbouring solids. In rev-vdW-DF2's tests of this slab with Cl, CO and an adatom, a finer k-mesh than the energies' moved an energy of adsorption by up to 0.02 eV (1.8%), a wider cell (where the site was the same) by 0.03 eV (2.3%), and more held layers by 0.09 eV (7.4%), where the percentages are of those energies' mean size. Its outer atoms shift off their symmetric places, in patterns that lie within 0.02 eV a cell of one another. The film is taken to be this form of the crystal, though it may grow in another, or be amorphous.", "method": "Plane-wave PAW DFT in our DFT code. rev-vdW-DF2 made the structures and vibrations, from starts that learned potentials proposed, and r²SCAN+rVV10, optB88-vdW and RPBE are single points on those structures. optB88-vdW is close kin to rev-vdW-DF2, so their agreement shows little. RPBE has no dispersion, so it binds large fragments too weakly, to the slab and to each other. A star marks what is adsorbed. Energies are electronic, with no zero-point energy unless they say so. PET-MAD ran with D3 dispersion. The slab is Mo24Si60, with its lowest 48 atoms held, in a cell of 1.24 nm² by 25 Å, with a dipole correction. Its k-mesh is 2×2 shifted for structures and 3×3 for energies, which are extrapolated from a Gaussian smearing of 0.2 eV. Each energy had a search for lower electronic states. rev-vdW-DF2's also tested for a magnet, and the other methods have spin only where it found one. In a bond or a structure the slab's atoms are marked (s) and the layer's (l), and z is from the slab's highest atom under the layer alone. Atoms count as bonded within 1.22 times the sum of their covalent radii plus 0.1 Å, and hollows of different stacking aren't told apart. Wavenumbers are with the slab held still, so by the reduced mass the stretch of a bond to one of its atoms is too low, by up to about half where that atom is much the lighter. The layer is held still too, so the stretch of a heavy atom's bond to one of its light atoms can be several times too low. The layer's copies are spectators, and whatever the equation names is added to them. Every structure has that same count, which stay whole on the slab but are arranged anew, and its energy is taken against the layer alone, as its own search arranged it, which needn't be the lowest way. What is added can squeeze the spectators into the rest of a small cell, which can cost more than on a wide face at this coverage. Only a metal atom that is added, bare or in a complex, may bond to spectators, and not if one of its ligands is their like. Any other bond to one counts as another species, and so as another step. Whether such a layer would form, or last at a process's temperature, isn't tested here.", "the_layer_alone_in_rev-vdW-DF2": {"copies_by_their_bonds": {"F to 1 Si": 11, "F to 2 Si": 6, "F to 1 Mo and 1 Si": 4}, "it_rebuilds_the_face": "It moves atoms of the slab by up to about 1.4 Å."}, "known_errors": ["Against 9 binding energies of H, O and small molecules on Ru, Rh and Ir, derived from measurements, the mean absolute error was 0.33 eV (29% of the mean size) in rev-vdW-DF2, 0.49 (43%) in r²SCAN+rVV10, 0.33 (29%) in optB88-vdW and 0.29 (25%) in RPBE. In rev-vdW-DF2, all of them were too strong. RPBE's error is mostly that of NH₃ and two alkanes, which it binds too weakly or not at all. In rev-vdW-DF2, 7 differences between them of over 0.2 eV (0.61 on average) were 25% off, and 100% had the right sign. So rev-vdW-DF2 missed our pass mark (0.2 eV and 25%, with differences under 50% off and 85% right in sign). Trends between faces are barely tested. No measured case had a halogen, a precursor or a large ligand, or was on Mo or a compound.", "That check is of clean faces. Among spectators only two values were checked, water's binding among O on Ru and CO's barrier to burning among O on Rh (with 0.44 of a layer, against the measured 0.5), and the mean absolute error was 0.18 eV (20% of the mean size) in rev-vdW-DF2, 0.33 (37%) in r²SCAN+rVV10, 0.18 (21%) in optB88-vdW and 0.27 (30%) in RPBE. These are too few for a pass.", "A lower arrangement may exist. A fragment that is no step's reactant has seldom had such a start.", "Of 161 random states and tops on covered faces, a search twice as long from another seed found one lower by over 0.1 eV for 29 (18%), by 1.12 eV at most, and only a higher one for 25. It found one for 1 of the 2 that had none.", "In 14 random cases with no spin in the narrower cells, VASP's r²SCAN+rVV10 gave the saddles' heights over their two ends within 0.008 eV of this program's on average (1.0% of their mean size), and 0.04 eV at worst."], "search": "The learned potential PET-MAD relaxed 56 starts, and then 32 changes to the lowest. Some were set aside, as one of the slab's atoms left its site (31 starts); a spectator rose out of contact with the slab (6 starts); it broke up (1 start); it bonded to a spectator (1 start). Another learned potential relaxed the lowest again. DFT relaxed 3 of the proposed structures.", "reaction": "3 HCl(g) + SiH4(g) → SiCl3* + 3.5 H2(g)", "its_energy_eV": {"covered": {"rev-vdW-DF2": -1.6, "r²SCAN+rVV10": -1.76, "optB88-vdW": -1.87, "RPBE": -0.23, "range": "1.64 eV, 120% of their mean size (0.27 eV without RPBE)", "signs": "agree"}, "clean": {"rev-vdW-DF2": -3.52, "r²SCAN+rVV10": -3.68, "optB88-vdW": -3.67, "RPBE": -2.63}}, "rise_from_the_clean_face_eV": {"rev-vdW-DF2": 1.92, "r²SCAN+rVV10": 1.92, "optB88-vdW": 1.8, "RPBE": 2.4, "range": "0.60 eV, 30% of their mean size (0.12 eV without RPBE)", "signs": "agree"}, "in_rev-vdW-DF2": {"bonded": "Si to 1 Si", "bonded_on_the_clean_face": "Si to 1 Si", "bonds_to_the_slab_Å": {"Si2–Si(s)": [2.41]}, "own_bonds_Å": {"Cl1–Si2": 2.04, "Si2–Cl3": 2.03, "Si2–Cl4": 2.04}, "bader_charge_e": 0.18, "bader_charges_e": {"Cl1": -0.69, "Si2": 2.25, "Cl3": -0.69, "Cl4": -0.69}, "work_function_eV": {"the_layer_alone": 6.63, "with_it": 6.53}, "wavenumbers_cm-1": "30 50 55 103 105 114 179 180 294 495 580 588", "to_the_nearest_spectators_Å": ["Cl3–F(l) 3.12", "Si2–F(l) 3.15", "Cl1–F(l) 3.22"], "structure_Å": "Cl1 0.00 0.00 3.12; Si2 -1.81 0.52 2.35; Cl3 -3.23 -0.81 2.96; Cl4 -2.31 2.40 2.98; Si(s) -1.51 0.58 -0.04; F(l) -5.14 -2.72 1.40; F(l) -0.65 2.01 -0.17; F(l) 1.82 1.18 0.73"}, "doubts": ["Some of these results are doubtful; see the notes after them."], "notes_on_the_results": {"doubts": ["SiCl3*, with the layer, moves an atom of the slab by about 1.19 Å, so it doesn't simply lie on the face as that was cut.", "In rev-vdW-DF2 1 of 5 starts of SiCl3* on the clean face didn't stay as they were. The lowest of those became SiCl2* + Cl*, 0.23 eV below the given state, which may be short-lived."]}, "run_times": ["a search for a fragment's layers with the learned potential PET-MAD (113 atoms): 2,383 s on 16 vCPUs (AMD EPYC).", "anneals by molecular dynamics, and relaxations with a learned potential, and not DFT (105 atoms): 128 s on one shared H100.", "relaxations with a learned potential, and not DFT, 2 runs (105 to 109 atoms): 2 s each on one shared H100.", "rev-vdW-DF2 relaxation of a slab in our DFT code, 8 runs (105 to 109 atoms): 60 to 146 s each on 16 vCPUs (AMD EPYC).", "rev-vdW-DF2 single point on a slab in our DFT code, with a search for lower electronic states, 3 runs (105 to 109 atoms): 41 to 255 s each on 16 vCPUs (AMD EPYC).", "a search for a fragment's poses with the learned potential PET-MAD (88 atoms): 511 s on 16 vCPUs (AMD EPYC).", "a search for a fragment's poses among spectators with the learned potential PET-MAD (109 atoms): 876 s on 16 vCPUs (Intel Xeon).", "r²SCAN+rVV10 single point on a slab in our DFT code, with a search for lower electronic states, 2 runs (105 to 109 atoms): 104 to 330 s each on 16 vCPUs (AMD EPYC, Intel Xeon).", "optB88-vdW single point on a slab in our DFT code, with a search for lower electronic states, 2 runs (105 to 109 atoms): 36 to 122 s each on 16 vCPUs (AMD EPYC, Intel Xeon).", "RPBE single point on a slab in our DFT code, with a search for lower electronic states, 2 runs (105 to 109 atoms): 29 s each on 16 vCPUs (AMD EPYC).", "rev-vdW-DF2 force constants of an adsorbate by finite differences in our DFT code (109 atoms): 460 s on 16 vCPUs (AMD EPYC)."]}